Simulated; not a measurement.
{"formula": "CoPd4Ag", "space_group": "P4/mmm", "property": "magnetocrystalline anisotropy and orbital moments", "method": {"name": "r²SCAN with spin–orbit coupling, in the projected form, by second variation, summed by tetrahedra", "program": "dft", "known_error": "On 20 ferromagnetic metals in our tests, given their measured structures and orders, it had the measured easy direction for 16 and the anisotropy constant within a factor of two for 10, but another order can reverse its sign. r²SCAN has no unique form for spins that can tilt. On 60 random magnets with small cells, in the DFT code but with smearing, older PAW data and coarser k-meshes, the spin–orbit part in its multicollinear form, which we trust less, differed from the projected form's by a median of 21%, and had the other sign for 6. In the projected form, second variation came within 10% of self-consistent runs for 56 of the 58 of those that had both."}, "notes": ["The anisotropy is for 0 K, and includes the dipolar energy. We haven't tested the orbital moments against measurements.", "An element's sites are numbered as they come in the structure.", "The remaining notes are on the crystal's structure and ground state.", "r²SCAN puts the magnetic metals Cr, Fe and Co too low in energy beside many of their compounds, so one that has been made can seem unstable, most of all where that element is among its competing phases.", "r²SCAN can give a metal moments that are too large, or that the real one lacks, and can choose the wrong order."], "caution": "The crystal's structure or ground state is in some doubt; see the notes after the results.", "values": {"anisotropy_constant_MJ_per_m3": 1.42, "anisotropy_energy_meV_per_magnetic_atom": 0.78, "easy_axis": "c", "direction_is_clear_of_the_k_point_error": true, "orbital_moments_μB": {"spins along c": {"Co": 0.11, "Pd1": 0.003, "Pd2": 0.033}, "spins along a": {"Co": 0.094, "Pd1": 0.003, "Pd2": 0.024}}}, "structure": {"cell": {"a": 2.741, "c": 11.76}, "sites": [["Co", "1a", 0, 0, 0], ["Pd", "2g", 0, 0, 0.3221], ["Pd", "2h", 0.5, 0.5, 0.1495], ["Ag", "1d", 0.5, 0.5, 0.5]], "relaxed_in": "r²SCAN", "starting_structure": "a calculated one from the Alexandria database"}, "ground_state": {"method": "r²SCAN", "program": "dft", "energy_above_hull_meV_per_atom": 13, "magnetic_order": "antiferromagnetic", "kind_of_order_is_decided_in_this_method": false}, "notes_on_the_results": {"notes": ["In the calculated order, spins are parallel out to 11.63 Å, and opposed in all of the Co–Co pairs at 11.76 Å and in all at 12.08 Å. The real crystal's pattern can be another.", "Spin–orbit coupling is added to the collinear state by second variation. In r²SCAN the spin moments within atomic spheres are Co ±2.27, Pd1 ±0.04, Pd2 ±0.29 μB.", "The easy axis is c. Spins at right angles to it, along a, cost 0.78 meV per magnetic atom more, so K = 1.42 MJ/m³, to within about 0.15 from the k-points and how they are summed.", "In meV per magnetic atom, the energy along a less that along c is made of +0.72 from spin–orbit coupling in second variation with smearing, +0.16 from removing the smearing and −0.10 from the dipolar fields between the atoms (without a sample's shape). Half the change in each element's spin–orbit energy is Co +0.10, Pd +0.62, Ag +0.00. That splits what two elements cause together equally between them, and would add up to the first part if second order were exact.", "Orbital moments are means over a site's atoms, projected on orthogonalised (Löwdin) atomic orbitals, in second variation, and positive where parallel to the atom's spin.", "The dipolar part is summed over the spin density of the run without spin–orbit coupling. It leaves out each atom's field on itself, taking an atom to be all the points that lie nearest to it. With touching spheres as the atoms, it would be −0.09 meV per magnetic atom, in place of −0.10.", "In its projected form, r²SCAN sees the spin density only along the direction that is being tested, so a tilt of the spins away from that direction has no exchange field.", "By the DFT code's own check, the state without spin–orbit coupling may be unstable. No lower one was sought, and it could have another anisotropy.", "The finest k-mesh has 6,534 points. The directions' energies are summed on it by tetrahedra, which have no smearing but converge more slowly with the k-mesh. The density, the spin and orbital moments and the elements' shares have a Gaussian smearing of 0.1 eV. The PAW data and the cutoff, of 561 eV, are the defaults of the DFT code.", "The remaining notes are on the crystal's structure and ground state.", "The magnetic order is undecided, since the lowest states are too close to rank with confidence."]}, "run_times": {"this_property": ["r²SCAN single point (12 atoms, 242 k-points, spin-polarised): 29 s on 8 vCPUs (Intel Xeon).", "NumPy and SciPy, dipolar sum over the spin density: 5 s on 8 vCPUs (Intel Xeon).", "r²SCAN single point with force-theorem magnetic anisotropy, continued from the converged state, 3 runs (12 atoms, 242 k-points, spin-polarised): from 58 s to 6.0 min (6,534-point k-mesh for the non-self-consistent bands) on 8 vCPUs (Intel Xeon), summing to 9.9 min.", "Together these used 84 vCPU-minutes."]}}